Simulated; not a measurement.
{"formula": "CdPtPuO6", "space_group": "P-31c", "property": "electric field gradients and quadrupole couplings", "method": {"name": "r²SCAN", "program": "dft", "known_error": "In our tests on 74 crystals, none a known magnet or with a U, 83 quadrupole couplings lay typically 10% from the measured ones, but small ones can be far off, and in four salts with nearly degenerate d orbitals Fe's Mössbauer splittings were mostly 1.6 to 3 times too large."}, "notes": ["The gradients are for atoms at rest. Vzz is the tensor's principal value of largest size. A coupling is the size of eQVzz/h, for the isotope's tabulated quadrupole moment Q (Stone, IAEA, INDC(NDS)-0833, 2021).", "Spin–orbit coupling is left out, which can move the gradients at and beside Pt and Pu. In our tests it moved some heavy elements' by next to nothing, and Bi's in Bi₂Se₃ by over half.", "The gradients are those of the magnetic state, whose order, uneven filling of the orbitals or slight distortion can give a site a gradient or an asymmetry that the structure's symmetry forbids. Where it makes a site's atoms differ, the largest is given. An NQR line leaves out the hyperfine field of that order, which would split it.", "The remaining notes are on the crystal's structure and ground state.", "A partly filled 5f shell has several states in r²SCAN, and a calculation can end in one that is up to 0.1 eV per atom above the lowest, with another gap and another ranking of the magnetic orders.", "r²SCAN puts the filled 5f levels of plutonium too high and the empty ones too low, so the real gap may be much wider than r²SCAN's, as it was by 1.5 to 2 eV in our tests of three dioxides.", "The ground state's two gaps alone don't show whether spin–orbit coupling has inverted the bands.", "With spin–orbit coupling a gap in r²SCAN is usually too narrow, unless the bands are inverted, so it needn't be nearer the real one than the gap without.", "r²SCAN can choose the wrong magnetic order, or give one to a crystal that really has none."], "caution": "Some of these results are doubtful; see the notes after them.", "values": {"sites": {"Cd": {"Vzz_1e21_V_per_m2": -2.41, "asymmetry": 0.0}, "Pt": {"Vzz_1e21_V_per_m2": null}, "Pu": {"Vzz_1e21_V_per_m2": null}, "O": {"Vzz_1e21_V_per_m2": 10.2, "asymmetry": 0.8, "Vzz_axis": "towards a neighbouring Pt", "isotope": "17O", "quadrupole_coupling_size_MHz": 6.34, "highest_NQR_line_MHz": 1.73}}}, "structure": {"cell": {"a": 5.288, "c": 9.832}, "sites": [["Cd", "2b", 0, 0, 0], ["Pt", "2c", "1/3", "2/3", 0.25], ["Pu", "2d", "2/3", "1/3", 0.25], ["O", "12i", 0.0105, 0.3565, 0.1367]], "relaxed_in": "r²SCAN", "starting_structure": "a calculated one from the Alexandria database"}, "ground_state": {"method": "r²SCAN", "program": "dft", "energy_above_hull_meV_per_atom": 84, "magnetic_order": "antiferromagnetic"}, "notes_on_the_results": {"notes": ["In 10²¹ V/m², Vzz comes out as −7.95 (asymmetry 0.00) at Pt. That isn't given as a value, since it's what is left of large parts that cancel, on which our codes have disagreed.", "In 10²¹ V/m², Vzz comes out as +36.9 (asymmetry 0.00) at Pu. That isn't given as a value, since the f shell may be partly filled, and this calculation can't be relied on for which of its orbitals are filled.", "By Löwdin's projections, O's p orbital along the axis of Vzz holds 1.46 electrons, and the two across it 1.68 each on average. These counts move charge from anions to cations, so they compare only between sites with like neighbours, and to about 0.03 electron. In our tests such counts followed large changes of a gradient, but not always those of about 10%.", "Where the asymmetry is near 1, Vzz's sign and axis say little.", "The remaining notes are on the crystal's structure and ground state.", "The ground state's moments on plutonium are the spins alone, without the orbital moments that spin–orbit coupling brings. The real moments on plutonium, and their order, may be quite different, or they may vanish."]}, "run_times": {"this_property": ["r²SCAN single point with electric field gradients, 2 runs (18 atoms, 196 k-points, spin-polarised): 32 to 41 s each on 16 vCPUs.", "r²SCAN single point, 2 runs (18 atoms, 196 k-points, spin-polarised): 24 to 81 s each on 16 vCPUs.", "Together these used 47 vCPU-minutes."]}}